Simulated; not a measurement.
{"formula": "BaAl2Si2", "space_group": "I4/mmm", "property": "orbital make-up of the electronic states", "method": {"name": "r²SCAN, with Löwdin's projections of the states", "program": "our DFT code", "known_error": "In our tests on 61 crystals, our DFT code and VASP agreed within 0.05 eV on a centre and 1 point on a share nine times in ten, but another choice of orbitals often changes a share by 10 to 60% of itself, and typically moves a centre by 0.1 eV, or by 0.3 for an early metal's d and 0.7 for a metal's p."}, "notes": ["Our DFT code projects the states on free atoms' orbitals, made orthogonal by Löwdin's method, and our own script averages over energy, so counts and shares are approximate.", "A shell's centre is the mean energy of the middle 80% of its filled states, over all its element's atoms, and its marks are the means around their 10% and 90% points. Its count includes its share of the bonds, so a formally empty shell has one too.", "Energies are from the Fermi level, and states are counted down to −17 eV. A shell may have gaps between its marks, so its centre is a mean and needn't be a level. Weight in a distant band can pull a mark far out, and the centre too.", "Densities of states are of both spins, and are converged to about 5%, except beside narrow peaks and in dips. Those at the Fermi level are averaged over about 0.1 eV, so beside a steep edge they take in its tail.", "The rest of the states lies in shells that aren't named, such as most elements' outer s, or in no orbital, as between the atoms. Most metals' empty p shells aren't projected on, so their neighbours' counts and shares take in part of that weight.", "The empty d shell of Ba is projected on for the shares, and not for the counts.", "The d shell of Ba is wide enough to take in part of the neighbours' states, so its weight at the Fermi level can be too high.", "These states are calculated without spin–orbit coupling, which would split Ba 5p.", "The remaining notes are on the crystal's structure and ground state.", "A real form can lie above another if it is made at high pressure or temperature. DFT can also misrank two forms, as r²SCAN puts rutile above anatase, and hcp Co above bcc."], "values": {"filled_shells": {"Ba 5p": {"electrons_per_atom": 6.0, "centre_eV": -13.91, "lower_mark_eV": -14.2, "upper_mark_eV": -13.3}, "Al 3p": {"electrons_per_atom": 2.0, "centre_eV": -4.78, "lower_mark_eV": -9.3, "upper_mark_eV": -1.5}, "Si 3p": {"electrons_per_atom": 3.4, "centre_eV": -2.55, "lower_mark_eV": -5.9, "upper_mark_eV": -0.6}}, "states_at_the_fermi_level_per_eV_per_atom": 0.19, "mean_states_per_eV_per_atom_in_ranges_from_the_fermi_level": {"−1.5 to 0 eV": 0.41, "−0.3 to 0 eV": 0.3, "0 to 0.3 eV": 0.14, "0 to 1.5 eV": 0.22}, "shares_at_the_fermi_level_percent": {"Si 3p": 56, "Ba 5d": 15, "Al 3p": 10, "the rest": 19}, "states_at_the_fermi_level_per_eV_per_atom_of_its_element": {"Ba 5d": 0.14, "Al 3p": 0.047, "Si 3p": 0.26}}, "structure": {"cell": {"a": 4.15, "c": 13.359}, "sites": [["Ba", "2a", 0, 0, 0], ["Al", "4d", 0, 0.5, 0.25], ["Si", "4e", 0, 0, 0.3596]], "relaxed_in": "r²SCAN", "starting_structure": "a calculated one from the Materials Project"}, "ground_state": {"method": "r²SCAN", "program": "our DFT code", "energy_above_hull_meV_per_atom": 12, "magnetic_order": "none"}, "notes_on_the_results": {"notes": ["Within 1.5 eV of the Fermi level the density of states, per eV and atom and averaged over about 0.1 eV, is highest (0.61) at the upper end of that range. Within 1.5 eV of the Fermi level it is lowest (0.098) at +0.45 eV.", "The remaining notes are on the crystal's structure and ground state.", "The crystal lies 12 meV per atom above another structure of this formula, a measured one (COD 4308097) in space group Pnma."]}, "run_times": {"this_property": ["Our DFT code, r²SCAN single point with density of states, 2 runs (5 atoms, 9×9×9 k-mesh, 17×17×17 k-mesh for the density of states): 7 to 9 s each on 16 vCPUs (AMD EPYC).", "Of these, the runs added for the analysis of the shells (methods run: r²SCAN) used 2.4 vCPU-minutes.", "Of these, the runs added for the analysis of the Fermi level (methods run: r²SCAN) used 1.9 vCPU-minutes.", "A calculation may also rest on runs that weren't added for it."]}}